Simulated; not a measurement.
{"formula": "Cs2SnBr2Cl2", "space_group": "I4/mmm", "property": "relaxed structure and formation energy", "method": {"name": "r²SCAN+rVV10", "program": "dft"}, "notes": ["A learned potential took the relaxation's first steps, and DFT finished it. No distortion of lower symmetry was looked for, except any that an order of spins or orbitals brings, so the crystal may be unstable against one.", "The values with spin–orbit coupling rest on a further run, with no atom moved. All the others leave it out.", "The hull is built from a list of measured and predicted phases of these elements, in the same method. Most of those were relaxed by a learned potential and then loosely by DFT, which in a few left the potential's cell as it was.", "The formation energy is relative to bcc Cs, grey Sn, solid Br₂ and Cl₂ molecules.", "Our list of phases has no other structure of this formula, so none was compared.", "The gap of a halide in r²SCAN+rVV10 is typically 25 to 35% too narrow, by our tests.", "With spin–orbit coupling a gap in r²SCAN+rVV10 is usually too narrow, so it needn't be nearer the real one than the gap without."], "values": {"formation_energy_eV_per_atom": -1.726, "energy_above_hull_meV_per_atom": 7, "cohesive_energy_eV_per_atom": 3.24, "band_gap_eV": 1.6, "gap_is_direct": true, "least_direct_gap_eV": 1.6, "density_g_per_cm3": 3.77, "volume_Å3_per_atom": 38.7, "magnetic_order": "none", "formation_energy_with_spin_orbit_eV_per_atom": -1.72, "band_gap_with_spin_orbit_eV": 1.43, "least_direct_gap_with_spin_orbit_eV": 1.43, "dimensions_of_bonding": 3, "is_polar": false, "nearest_neighbours_Å": {"Sn–Cl": 2.75, "Sn–Br": 2.95, "Cs–Br": 3.56}, "neighbours": {"Cs": "5 Br (1 at 3.56 and 4 at 3.92 Å) and 4 Cl at 3.68 Å", "Sn": "4 Cl at 2.75 Å and 2 Br at 2.95 Å [SnCl₄Br₂ octahedron]", "Br": "1 Sn at 2.95 Å and 5 Cs (1 at 3.56 and 4 at 3.92 Å)", "Cl": "2 Sn at 2.75 Å (180° apart) and 4 Cs at 3.68 Å"}, "lowest_mixture_of_other_formulas": [{"formula": "Cs4SnBr6", "space_group": "R-3c", "share_of_atoms": 0.524, "formation_energy_eV_per_atom": -1.741, "structure_is_by_analogy": true}, {"formula": "CsSnCl3", "space_group": "P2_1/c", "share_of_atoms": 0.476, "formation_energy_eV_per_atom": -1.724, "structure_is_from": "the Materials Project"}], "energy_above_that_mixture_meV_per_atom": 7}, "structure": {"cell": {"a": 5.502, "c": 17.894}, "sites": [["Cs", "4e", 0, 0, 0.3637], ["Sn", "2a", 0, 0, 0], ["Br", "4e", 0, 0, 0.165], ["Cl", "4c", 0, 0.5, 0]], "relaxed_in": "r²SCAN+rVV10", "before_relaxation": {"source": "a calculated one, made by putting other elements into a structure from the Materials Project or the Crystallography Open Database and relaxing it with the learned potential PET-OMat", "space_group": "I4/mmm", "cell": {"a": 5.629, "c": 18.317}, "sites": [["Cs", "4e", 0, 0, 0.362], ["Sn", "2a", 0, 0, 0], ["Br", "4e", 0, 0, 0.1631], ["Cl", "4c", 0, 0.5, 0]]}}, "notes_on_the_results": {"notes": ["Through its 2 Br and 4 Cl, Sn shares corners with 4 Sn (Sn–Cl–Sn 180°). That count leaves out Cs.", "The relaxed crystal is itself among the listed phases, one from OQMD.", "No moments survive from a start with parallel spins.", "The band gap is direct, at the zone-boundary point k = (0.5, 0.5, 0). Here k is in the reciprocal axes of the conventional cell."], "on_the_method": {"known_error": "On compounds with a large volume per atom in our tests, it missed measured formation enthalpies by 0.06 eV per atom and volumes by 1.7% on average. Its competing phases and elements may have used any of our builds. Put on one zero, their energies agreed within 0.13 meV per atom in nine of ten, but about one magnetic run in fifty ended in another state."}}, "run_times": {"relaxation_and_ground_state": ["The learned potential PET-MAD, first guess at the structure, which DFT may not use (7 atoms): 11 s on 4 vCPUs (AMD EPYC).", "r²SCAN+rVV10 single point, 2 runs (7 atoms, 32 k-points): 7 s and 13 s (spin-polarised) on 4 vCPUs (Intel Xeon).", "r²SCAN+rVV10 relaxation (7 atoms, 32 k-points, 6 steps): 12 s on 4 vCPUs (AMD EPYC).", "r²SCAN+rVV10 relaxation (7 atoms, 147 k-points, 6 steps): 9 s on 16 vCPUs (AMD EPYC).", "r²SCAN+rVV10 single point with band energies, 2 runs (7 atoms, 32 k-points): 12 s (bands at 51 k-points) and 18 s (bands at 16 k-points) on 4 vCPUs (Intel Xeon).", "r²SCAN+rVV10+SOC single point with band energies, 2 runs (7 atoms, 32 k-points): 6 s (bands at 8 k-points) and 9 s (with a search for the band edges over many further k-points) on 16 vCPUs (AMD EPYC).", "Together these used 11 vCPU-minutes."]}}